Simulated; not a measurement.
{"formula": "LiO3", "space_group": "Imm2", "property": "spontaneous polarisation and its reversal", "method": {"name": "r²SCAN, with a search for a non-polar structure from which the Berry phase could be followed, at 0 K", "program": "The DFT code, with our own scripts for that search", "known_error": "In our tests on eight crystals a second program repeated the reference's energy within about 4 meV per atom, but those references all had sound paths to their crystals, and lay less than 200 meV per atom above them."}, "notes": ["The reference was relaxed with its symmetry held, and is given with its own axes, origin and order of sites.", "The search went on to far references, which take a large shear, or a shift of over 1.2 Å for some atom or 0.56 Å as a root mean square.", "References were sought only in the cell of the crystal's magnetic order. An antipolar order that needs a larger cell wasn't tried, and could lie far lower, even below the crystal.", "The remaining notes are on the crystal's structure and ground state.", "r²SCAN can choose the wrong magnetic order, or give one to a crystal that really has none."], "caution": "Some of these results are doubtful; see the notes after them.", "structure": {"cell": {"a": 2.898, "b": 4.953, "c": 5.413}, "sites": [["Li", "2a", 0, 0, 0], ["O", "2a", 0, 0, 0.5024], ["O", "4d", 0, 0.2231, 0.6422]], "relaxed_in": "r²SCAN", "starting_structure": "a calculated one from the Open Quantum Materials Database"}, "values": {"spontaneous_polarisation_μC_per_cm2": null, "switching_barrier_upper_bound_meV_per_atom": null, "polar_well_depth_upper_bound_meV_per_atom": null, "ideal_switching_field_upper_bound_MV_per_cm": null, "reference_energy_above_the_crystal_meV_per_atom": 693, "reference_structure": {"space_group": "C2/m", "cell": {"a": 6.189, "b": 5.347, "c": 3.294, "beta": 121.1}, "sites": [["Li", "2a", 0, 0, 0], ["O", "2b", 0, 0.5, 0], ["O", "4i", 0.2185, 0, 0.7135]]}}, "ground_state": {"method": "r²SCAN", "program": "dft", "energy_above_hull_meV_per_atom": 118, "magnetic_order": "antiferromagnetic"}, "notes_on_the_results": {"notes": ["No polarisation or barrier is given. The reference is a non-polar structure halfway to the reversed crystal, but its moments aren't the crystal's. Each atom is taken straight to a nearby place of its kind in the reversed copy, so routes on which a group turns far, and most on which layers slide, aren't tried.", "The reference lies so high that it says little of how firmly the crystal is polar, and no depth is given for the polar well.", "A far one, in space group P-4m2, lies 912 meV per atom above the crystal. It gives no polarisation, since it came out with no gap, or one under 0.15 eV, which in a magnet may be a failing of the calculation.", "The remaining notes are on the crystal's structure and ground state.", "Where a spin is spread over several atoms, as here, the gap in r²SCAN was typically about half of HSE06's in our tests."]}, "run_times": {"this_property": ["r²SCAN relaxation, 4 runs (8 atoms): from 5 s (120 k-points, spin-polarised, 2 steps) to 10 s (1,152 k-points, 8 steps) on 16 vCPUs (AMD EPYC), summing to 33 s.", "r²SCAN relaxation, 3 runs (8 atoms): from 13 s (108 k-points, spin-polarised, 12 steps) to 15 s (512 k-points, 8 steps) on 4 vCPUs (AMD EPYC), summing to 43 s.", "r²SCAN single point with band energies, 3 runs (8 atoms, 432 k-points, spin-polarised): from 6 s (bands at 15 k-points) to 10 s (bands at 29 k-points) on 16 vCPUs (AMD EPYC), summing to 24 s.", "Together these used 18 vCPU-minutes."]}}